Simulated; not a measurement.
{"formula": "Cu6MnWSe8", "space_group": "P-4m2", "property": "magnetic ground state among collinear orders", "method": {"name": "r²SCAN", "program": "dft", "known_error": "On metals of V to Ni other than oxides and halides in our tests, it told rightly whether a magnet has a net moment or is an antiferromagnet in 82 of 96, made strong magnets' net moments 14% too large on average, and gave moments to 13 of 22 that have no magnetic order. Its competing phases and elements may have used any of our builds. Put on one zero, their energies agreed within 0.13 meV per atom in nine of ten, but about one magnetic run in fifty ended in another state."}, "notes": ["The moments are spins alone, and a site's is that within a sphere whose radius is about 0.4 of its atom's shortest bond.", "A label such as Cu2 counts that element's sites, in the structure's order.", "The values with spin–orbit coupling rest on a further run, with no atom moved and the spins started along c. All the others leave it out.", "The polarisation is averaged over about 0.1 eV.", "Without a U, r²SCAN can turn an insulating sulfide or selenide with moments into a metal, as r²SCAN did GaV₄S₈ in our tests, though most such metals had no gap in HSE06 either.", "r²SCAN can give a metal moments that are too large, or that the real one lacks, and can choose the wrong order."], "caution": "Some of these results are doubtful; see the notes after them.", "structure": {"cell": {"a": 7.9, "c": 5.591}, "sites": [["Cu", "1a", 0, 0, 0], ["Cu", "1b", 0.5, 0.5, 0], ["Cu", "4i", 0.2507, 0.2507, 0.5], ["Mn", "1c", 0.5, 0.5, 0.5], ["W", "1d", 0, 0, 0.5], ["Se", "4j", 0.2479, 0, 0.2531], ["Se", "4k", 0.2493, 0.5, 0.2505]], "relaxed_in": "r²SCAN", "starting_structure": "a calculated one, made by putting other elements into a structure from the Materials Project or the Crystallography Open Database and relaxing it with the learned potential PET-OMat"}, "values": {"magnetic_order": "ferromagnetic", "kind_of_order_is_decided_in_this_method": true, "net_moment_μB_per_formula_unit": 3.0, "magnetisation_T": 0.1, "site_moments_μB": {"Cu2": -0.15, "Cu3": -0.04, "Mn": 3.48, "Se2": -0.08}, "spin_polarisation_at_fermi_level_percent": 100, "whole_band_gap_of_the_insulating_spin_eV": 1.02, "with_spin_orbit": {"sizes_of_spin_moments_μB": {"Cu": {"from": 0.0, "to": 0.15}, "Mn": 3.48}, "net_spin_moment_μB_per_formula_unit": 3.01}, "without_it_on_the_same_k_points": {"sizes_of_spin_moments_μB": {"Cu": {"from": 0.0, "to": 0.15}, "Mn": 3.48}, "net_spin_moment_μB_per_formula_unit": 3.0}, "list_of_orders": [{"order": "parallel spins", "energy_meV_per_magnetic_atom": 0}, {"order": "spins opposed in half of the Mn–Mn pairs at 5.59 Å and none at 7.90 Å", "energy_meV_per_magnetic_atom": 13.2}, {"order": "spins opposed in all of the Mn–Mn pairs at 5.59 Å and none at 7.90 Å", "energy_meV_per_magnetic_atom": 30}, {"order": "spins opposed in none of the Mn–Mn pairs at 5.59 Å and half at 7.90 Å", "energy_meV_per_magnetic_atom": 64}]}, "ground_state": {"method": "r²SCAN", "program": "dft", "energy_above_hull_meV_per_atom": 10}, "notes_on_the_results": {"notes": ["By their coarse meshes of k-points, the list's energies can be several meV off.", "This is the lowest state found from nine collinear starts. The list's distances and energies, per Mn, are from rougher runs with fewer k-points, on the structure relaxed from parallel spins. With the two compared states relaxed and with the full k-points, the best other state of short period (spins opposed in all of the pairs at 5.59 Å and none at 7.90 Å) lies 27 meV per Mn higher. An order that turns over less often, as with two layers up and two down, or unevenly, as with one spin in four, lies closer to parallel spins, at +11.2 meV per Mn with the full k-points, but isn't counted as the best other state. The list leaves out further states, from +79 up.", "The Mn ions lie on a symmetry axis and, by a rough count from the net moment, may have their d level partly filled. Uniform strains that split it led to no clearly lower state, but no run started from a Jahn–Teller distortion that alternates from ion to ion. So r²SCAN could have missed a gap that needs such a distortion, or an order of the orbitals or charges.", "It is a half-metal, with its gap in the minority spin."]}}